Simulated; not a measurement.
{"title": "Electromigration: the electrons' wind on Si as it jumps into a vacancy of ZrSi", "method": "Plane-wave PAW DFT, at 570 eV with a Fermi–Dirac smearing of 0.1 eV and no spin–orbit coupling, in a cell of 128 sites at the cold lattice. r²SCAN relaxed this named jump's ends, from shaken starts, and its path, by a nudged elastic band of five images that also tried three routes to the side, and searched its start and top for lower electronic states. Other routes through the crystal weren't searched here. On a spline through that band, and with no further relaxation, 13 images (half of them by symmetry) gave self-consistent Hamiltonians on 4×4×4 k-points, which the program projected on s, p and d orbitals on 2×2×2. The highest energy is that of a parabola through the top three. The wind is from our own script, and not from that program. It sets each Hamiltonian into the infinite crystal, solves for the scattered waves at the Fermi level (broadened by 0.06 eV) to all orders, fills them as a current would with one relaxation time for all, and sums their work on the atom and its yielding neighbours. Between images it interpolates the Hamiltonians by a cubic, and takes more points of that wherever the force peaks. PBEsol, RPBE and LAK take the same path, scaled to each one's own volume of the crystal, and start from the same spin state. This is a jump in the bulk, whereas atoms in a thin line mostly move along its boundaries and faces. LAK's energies aren't given.", "our tests": "From cells of 64 sites to ones of 108 or 125, r²SCAN's K changed by 1 to 11% for the own atoms of Al, Cu and Mo, by 9 µΩ·cm (over half of a value near zero) for Rh's, and by 40% for Ni in NiAl. From about 100 sites to twice as many, it changed by 7% for that jump and by 4% for one of Al in CuAl2. Twice as many images changed it by 2% or less for Mn in Cu and Nb in Al3Nb, by 3 and 12 µΩ·cm (17% and nearly all, of values near zero) for Ir in IrAl and Rh in RhSi, and by 6 to 48% for Co in Cu, Rh, Ir, W and Co2Si, whose electronic state seems to switch on the way. A band of 11 images changed it by at most 5% in five crooked jumps, and twice the broadening raised Mo's by 11%. On unrelaxed jumps in PBEsol, a rough second route through the program's own linear response gave the force at the top within about 15% in Cu and Al and 35% in Mo. The single relaxation time is untested, and matters most where electrons and holes nearly cancel.", "lab check": "This method missed its lab check. Against 14 firmly measured effective charges times resistivities, nearly all in noble or simple metals, the main method had the wrong sign in 1 (sodium, whose cold cell distorted), and erred by a factor of 1.7 on average, with a wrong sign counted as tenfold. Against 14 less certain ones it had the wrong sign in 4, and the factor was 3.3. In transition metals its sign was wrong in 3 of 4. Most measurements include the direct force, and laboratories differ severalfold. We found none for Ru, Mo, Rh, Ir, W or a compound.", "host": {"formula": "ZrSi", "structure": "CrB type", "space group": "Cmcm (63)", "a, b and c in r²SCAN, Å": [3.769, 9.945, 3.76]}, "jump": {"sites": "from the Si site to another", "length, Å": 3.77, "in units of a, b and c": [-1.0, 0.0, 0.0], "its path, in r²SCAN": "With its copies this jump leads only along chains. The path bends 0.6 Å off the straight line."}, "result": {"about": "K is the current's work over the whole jump, divided by the jump's length, the charge e and the current density. It's negative where the atom is pushed along the electrons' flow, towards the anode, and K over the metal's resistivity is the wind's part of this jump's effective charge Z*. The field's direct force isn't in it. An element's measured Z* combines all the jumps that carry it through the crystal, and a solute's also has the flow of vacancies around it.", "the wind's coefficient K, in µΩ·cm, for a current along the jump": {"r²SCAN": 63, "PBEsol": 64, "RPBE": 66, "LAK": 62}, "K with the Fermi level 0.05 eV lower and higher, in r²SCAN": [69, 47], "direction": "As calculated, with the current along the jump, the wind pushes it against the electrons' flow in each method, and their range is 6% of their mean. K's real sign may be the opposite, since this method often had the wrong sign against the few, uncertain measurements in transition metals.", "the size of its mean force at 10 MA/cm², in r²SCAN, eV/µm": 0.063, "the highest energy over the start, with no current, eV": {"r²SCAN": 3.83, "PBEsol": 3.85, "RPBE": 3.54}, "rates": {"about": "The common logarithm of (kT/h) exp(−E/kT), per second, for this jump once the vacancy is there, with the highest energy as E. The prefactor is assumed, so it may be a power of ten or two off. In our tests, larger cells changed such barriers by up to 7%, or by up to about 2.5 powers of ten at 105 °C.", "105 °C": {"r²SCAN": -38.1, "PBEsol": -38.4, "RPBE": -34.3}, "400 °C": {"r²SCAN": -15.5, "PBEsol": -15.7, "RPBE": -13.4}}}, "along the path, in r²SCAN": {"the atom's progress along the jump at each image, Å": [0.05, 0.28, 0.53, 0.84, 1.18, 1.53, 1.89, 2.24, 2.59, 2.93, 3.24, 3.49, 3.72], "energy at each image, eV": [0.0, 0.25, 0.98, 2.08, 3.13, 3.68, 3.83, 3.68, 3.13, 2.08, 0.98, 0.25, 0.0], "K in each stretch between images, µΩ·cm": [-114, -120, -49, 312, 201, 41, 41, 201, 312, -49, -121, -114], "its nearest atoms in r²SCAN, Å": {"at the start": ["2 Si at 2.44", "2 Zr at 2.72", "1 Zr at 2.76", "2 Zr at 2.77", "1 Zr at 2.88"], "at the top": ["2 Zr at 2.37", "1 Zr at 2.76", "1 Zr at 2.84"]}, "the whole defect's resistivity, µΩ·cm per at.%": {"by our script, with Ziman's formula, along the jump": {"at the start": 42.7, "at the middle image": 65.7}, "at the start, as a mean over directions": {"by that formula": 36.9, "by the program's own solver, in r²SCAN": 38.6}}}, "series": ["The electrons' wind on the host atoms in conductors for wiring"], "structures, in r²SCAN": {"crystal": {"primitive vectors, Å": [[0.0, 0.0, -3.7602], [-3.7694, 0.0, 0.0], [-1.8847, 4.9725, 0.0]], "atoms, Å": ["Zr -1.8847 3.5296 -0.9401", "Zr -3.7694 1.4429 -2.8202", "Si -1.8847 0.7749 -0.9401", "Si -3.7694 4.1976 -2.8202"], "supercell, in primitive vectors": [[2, 1, 2], [-2, 1, 2], [-2, -3, 2]]}, "the jump's two sites, Å": [[-1.8847, 0.7749, -0.9401], [-5.6542, 0.7749, -0.9401]], "the atom and its nearest at the start, from its first site": ["Si -0.052 -0.001 0", "Si 0 -1.55 -1.883", "Si 0 -1.55 1.883", "Zr -1.889 0.668 -1.89", "Zr -1.889 0.668 1.89", "Zr -0.012 2.756 0", "Zr 1.877 0.662 -1.872", "Zr 1.877 0.662 1.872", "Zr -1.874 -2.232 0", "Zr 1.878 -2.216 0", "Si -0.014 0.008 -3.75", "Si -0.014 0.008 3.75", "Si 3.767 -0.002 0", "Si -1.891 3.425 -1.881", "Si -1.891 3.425 1.881", "Si 1.88 3.42 -1.88", "Si 1.88 3.42 1.88", "Si -3.771 -1.453 1.795", "Si -3.771 -1.453 -1.795", "Si 3.769 -1.551 1.878", "Si 3.769 -1.551 -1.878"], "the atom and its nearest at the top, from its first site": ["Si -1.89 0.564 0", "Zr -1.883 0.732 -2.365", "Zr -1.883 0.732 2.365", "Zr -1.885 -2.196 0", "Zr -3.719 2.741 0", "Zr -0.054 2.739 0", "Si -3.76 -1.424 1.853", "Si -3.76 -1.424 -1.853", "Si -0.009 -1.426 -1.852", "Si -0.009 -1.426 1.852", "Si -1.884 3.437 -1.936", "Si -1.884 3.437 1.936", "Zr -5.646 0.665 -1.915", "Zr -5.646 0.665 1.915", "Zr 1.879 0.665 -1.915", "Zr 1.879 0.665 1.915", "Si -3.867 -0.034 -3.845", "Si -3.867 -0.034 3.845", "Si -1.885 4.931 0", "Si 0.097 -0.035 -3.846", "Si 0.097 -0.035 3.846"]}, "run_times": ["r²SCAN relaxation of the perfect crystal (4 atoms): 30 s on 8 vCPUs (AMD EPYC).", "r²SCAN relaxations and nudged elastic band in the DFT code, in which at least one calculation stopped for want of memory (127 atoms): 8,075 s on 16 vCPUs (Intel Xeon).", "r²SCAN relaxations and nudged elastic band in the DFT code (127 atoms): 172 s on one H100.", "r²SCAN single points along a jump, with their models in local orbitals, in the DFT code (127 atoms): 2,160 s on 32 vCPUs (Intel Xeon).", "PBEsol stresses of the perfect crystal, for its volume, in the DFT code (4 atoms): 48 s on 8 vCPUs (AMD EPYC).", "PBEsol single points along a jump, with their models in local orbitals, in the DFT code (127 atoms): 2,397 s on 32 vCPUs (AMD EPYC).", "RPBE stresses of the perfect crystal, for its volume, in the DFT code (4 atoms): 43 s on 8 vCPUs (AMD EPYC).", "RPBE single points along a jump, with their models in local orbitals, in the DFT code (127 atoms): 1,936 s on 32 vCPUs (Intel Xeon).", "LAK stresses of the perfect crystal, for its volume, in the DFT code (4 atoms): 58 s on 8 vCPUs (Intel Xeon).", "LAK single points along a jump, with their models in local orbitals, in the DFT code (127 atoms): 4,198 s on 32 vCPUs (AMD EPYC 9755).", "r²SCAN residual resistivity in the DFT code (127 atoms): 355 s on 16 vCPUs (AMD EPYC)."]}